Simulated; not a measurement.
{"formula": "Y3TiPd12", "space_group": "P4/mmm", "property": "relaxed structure and formation energy", "method": {"name": "r²SCAN", "program": "dft", "known_error": "On alloys and other crystals with few anions or none in our tests, it missed measured formation enthalpies by 0.05 eV per atom and volumes by 1.5% on average. Its competing phases and elements may have used any of our builds. Put on one zero, their energies agreed within 0.13 meV per atom in nine of ten, but about one magnetic run in fifty ended in another state."}, "notes": ["A learned potential took the relaxation's first steps, and DFT finished it. No distortion of lower symmetry was looked for, except any that an order of spins or orbitals brings, so the crystal may be unstable against one.", "The hull is built from a list of measured and predicted phases of these elements, in the same method. Most of those were relaxed by a learned potential and then loosely by DFT, which in a few left the potential's cell as it was.", "In our tests the cohesive energies of 22 transition metals missed by 0.4 eV per atom on average, and a compound carries its elements' errors in proportion.", "The states at the Fermi level are averaged over about 0.1 eV.", "A label such as Y1 counts that element's sites, in the structure's order.", "The formation energy is relative to hcp Y (ferromagnetic in r²SCAN, unlike the real metal; the moments lower that metal by about 40 meV per Y atom), ω-Ti (lower in r²SCAN than its usual form) and fcc Pd (ferromagnetic in r²SCAN, unlike the real metal; the moments lower that metal by about 10 meV per Pd atom).", "Our list of phases has no other structure of this formula, so none was compared."], "structure": {"cell": {"a": 4.044, "c": 16.191}, "sites": [["Y", "1a", 0, 0, 0], ["Y", "2g", 0, 0, 0.2556], ["Ti", "1b", 0, 0, 0.5], ["Pd", "1c", 0.5, 0.5, 0], ["Pd", "1d", 0.5, 0.5, 0.5], ["Pd", "2h", 0.5, 0.5, 0.2577], ["Pd", "4i", 0, 0.5, 0.1286], ["Pd", "4i", 0, 0.5, 0.3872]], "relaxed_in": "r²SCAN", "before_relaxation": {"source": "a calculated one from the Alexandria database", "space_group": "P4/mmm", "cell": {"a": 4.087, "c": 16.293}, "sites": [["Y", "1a", 0, 0, 0], ["Y", "2g", 0, 0, 0.2559], ["Ti", "1b", 0, 0, 0.5], ["Pd", "1c", 0.5, 0.5, 0], ["Pd", "1d", 0.5, 0.5, 0.5], ["Pd", "2h", 0.5, 0.5, 0.2578], ["Pd", "4i", 0, 0.5, 0.1287], ["Pd", "4i", 0, 0.5, 0.3874]]}}, "values": {"formation_energy_eV_per_atom": -0.825, "energy_above_hull_meV_per_atom": 3, "cohesive_energy_eV_per_atom": 4.97, "band_gap_eV": 0.0, "states_at_fermi_level_per_eV_per_atom": 0.3, "unenhanced_sommerfeld_coefficient_mJ_per_K2_per_mol_of_atoms": 0.71, "density_g_per_cm3": 9.98, "volume_Å3_per_atom": 16.55, "magnetic_order": "none", "dimensions_of_bonding": 3, "is_polar": false, "nearest_neighbours_Å": {"Pd–Pd": 2.72, "Ti–Pd": 2.72, "Y–Pd": 2.86}, "neighbours": {"Y1 and Y2": "12 Pd at 2.86 to 2.94 Å [cuboctahedron]", "Ti": "12 Pd (8 at 2.72 and 4 at 2.86 Å) [cuboctahedron]", "Pd1 and Pd3": "4 Y at 2.86 Å and 8 Pd at 2.90 to 2.91 Å [cuboctahedron]", "Pd2": "8 Pd at 2.72 Å and 4 Ti at 2.86 Å [cuboctahedron]", "Pd4": "8 Pd (4 at 2.86, 2 at 2.90 and 2 at 2.91 Å) and 4 Y (2 at 2.88 and 2 at 2.90 Å) [cuboctahedron]", "Pd5": "2 Ti at 2.72 Å, 8 Pd (2 at 2.72, 4 at 2.86 and 2 at 2.91 Å) and 2 Y at 2.94 Å [cuboctahedron]"}, "shortest_distances_of_other_pairs_Å": {"Y–Ti": 3.96}, "lowest_mixture_of_other_formulas": [{"formula": "YPd3", "space_group": "Pm-3m", "share_of_atoms": 0.5, "formation_energy_eV_per_atom": -0.883, "structure_is_from": "the Materials Project"}, {"formula": "YTiPd6", "space_group": "P4/mmm", "share_of_atoms": 0.5, "formation_energy_eV_per_atom": -0.772, "structure_is_from": "Alexandria"}], "energy_above_that_mixture_meV_per_atom": 3}, "notes_on_the_results": {"notes": ["The relaxed crystal is itself among the listed phases, one from Alexandria.", "No lower state came from starting with parallel or opposed spins."]}, "run_times": {"relaxation_and_ground_state": ["The learned potential PET-MAD, first guess at the structure, which DFT may not use (16 atoms): 11 s on 4 vCPUs (AMD EPYC).", "r²SCAN single point, 5 runs (16 atoms): from 15 s (32 k-points, spin-polarised) to 32 s (144 k-points, spin-polarised, light settings) on 4 vCPUs, summing to 1.9 min.", "r²SCAN single point, 4 runs: from 20 s to 31 s (both of those: 32 atoms, 72 k-points, spin-polarised, light settings) on 16 vCPUs (AMD EPYC), summing to 99 s.", "r²SCAN relaxation (16 atoms, 243 k-points, 4 steps): 13 s on 16 vCPUs (AMD EPYC).", "r²SCAN single point with band energies (16 atoms, 196 k-points, bands at 103 k-points): 18 s on 16 vCPUs (AMD EPYC).", "Together these used 43 vCPU-minutes."]}}